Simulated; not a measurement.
{"formula": "C16H11Cl4CsO6", "space_group": "P-1", "property": "Seebeck coefficient against doping and temperature", "of": {"carriers": "electrons"}, "method": {"name": "Boltzmann equation at a constant relaxation time, on HSE06's bands with spin–orbit coupling, as our own script fitted them to its levels and r²SCAN's", "program": "The DFT code and BoltzTraP2 26.3.1", "known_error": "In our only tests with gaps over 1 eV in r²SCAN, on three oxides and TiCoSb, whose gaps reach 2.2 eV, it fell short of all 14 measured coefficients, typically by a third. Our checks add no k-points between the lines that a note describes, so a value can occasionally be off by several times what they show, above all where many bands cross near an edge, as in a supercell."}, "notes": ["Each mass is that of one parabolic band with as many electrons and the same conductivity or Seebeck coefficient.", "While one sign of carrier conducts, the coefficient depends on how the relaxation time changes with energy, and not on its length. The second set of values has scattering in proportion to the density of states, which in doped crystals missed measurements by more, nearly always falling short, and sometimes had the wrong sign.", "The highest power factor is sought among the dopings of 10¹⁷ to 10²¹ per cm³ that give the coefficient the carriers' own sign, and leave the Fermi level within 0.5 eV of the gap.", "Doping only moves the Fermi level in the static crystal's bands, which is crude at 10²¹ per cm³. Phonon drag and polarons are left out, and whether the crystal can be so doped or so heated isn't calculated.", "The remaining notes are on the crystal's structure and ground state.", "The gap in r²SCAN+rVV10 is typically 20 to 30% too narrow, by our tests."], "caution": "Some of these results are doubtful; see the notes after them.", "structure": {"cell": {"a": 4.842, "b": 7.16, "c": 14.808, "alpha": 99.39, "beta": 94.04, "gamma": 106.13}, "sites": [["Cs", "1a", 0, 0, 0], ["H", "1c", 0, 0.5, 0], ["H", "2i", 0.1421, 0.5597, 0.7381], ["H", "2i", 0.2235, 0.4516, 0.3877], ["H", "2i", 0.3248, 0.5451, 0.8827], ["H", "2i", 0.341, 0.9442, 0.6223], ["H", "2i", 0.5002, 0.5419, 0.2099], ["C", "2i", 0.0305, 0.5763, 0.2867], ["C", "2i", 0.0449, 0.7432, 0.2478], ["C", "2i", 0.2371, 0.5813, 0.3578], ["C", "2i", 0.275, 0.9151, 0.2823], ["C", "2i", 0.3941, 0.6231, 0.0831], ["C", "2i", 0.3907, 0.4186, 0.8495], ["C", "2i", 0.4625, 0.7529, 0.3899], ["C", "2i", 0.4844, 0.9211, 0.3522], ["O", "2i", 0.1469, 0.2485, 0.8211], ["O", "2i", 0.1718, 0.4692, 0.0548], ["O", "2i", 0.4323, 0.7841, 0.0596], ["Cl", "2i", 0.2935, 0.1279, 0.2387], ["Cl", "2i", 0.2793, 0.2395, 0.5212]], "relaxed_in": "r²SCAN+rVV10", "starting_structure": "a measured one from the Crystallography Open Database"}, "values": {"net_doping_per_cm3": [1e+18, 1e+19, 1e+20, 1e+21], "seebeck_coefficient_microvolt_per_K": {"300 K": [-644, -446, -251, -91], "600 K": [-719, -521, -323, -131], "900 K": [-747, -549, -350, -150]}, "seebeck_coefficient_with_scattering_by_density_of_states_microvolt_per_K": {"300 K": [-607, -409, -210, -43], "600 K": [-676, -477, -280, -94], "900 K": [-717, -518, -320, -127]}, "seebeck_coefficient_by_axis_microvolt_per_K": {"best conducting": {"300 K": [-655, -457, -262, -99], "600 K": [-726, -528, -330, -134], "900 K": [-750, -551, -352, -149]}, "second": {"300 K": [-612, -414, -215, -46], "600 K": [-686, -487, -290, -109], "900 K": [-732, -534, -336, -147]}, "third": {"300 K": [null, null, null, null], "600 K": [null, null, null, null], "900 K": [null, null, null, null]}}, "conductivity_over_relaxation_time_1e18_per_ohm_m_s": {"300 K": [0.0069, 0.069, 0.68, 5.7], "600 K": [0.0054, 0.054, 0.53, 4.5], "900 K": [0.0041, 0.041, 0.41, 3.5]}, "conductivity_over_relaxation_time_by_axis_1e18_per_ohm_m_s": {"best conducting": {"300 K": [0.016, 0.16, 1.5, 14], "600 K": [0.013, 0.13, 1.3, 11], "900 K": [0.01, 0.1, 1.0, 8.9]}, "second": {"300 K": [0.0052, 0.052, 0.49, 2.6], "600 K": [0.003, 0.03, 0.29, 2.0], "900 K": [0.0021, 0.021, 0.2, 1.6]}, "third": {"300 K": [null, null, null, null], "600 K": [null, null, null, null], "900 K": [null, null, null, null]}}, "fermi_level_above_the_conduction_band_bottom_eV": {"300 K": [-0.14, -0.08, -0.01, 0.08], "600 K": [-0.33, -0.21, -0.09, 0.06], "900 K": [-0.54, -0.36, -0.18, 0.02]}, "conductivity_mass_in_electron_masses": {"300 K": [4.1, 4.1, 4.1, 5.0], "600 K": [5.2, 5.2, 5.3, 6.3], "900 K": [6.8, 6.8, 6.9, 8.0]}, "seebeck_mass_in_electron_masses": {"300 K": [3.2, 3.2, 3.2, 3.2], "600 K": [2.9, 2.9, 2.8, 2.5], "900 K": [2.4, 2.4, 2.3, 2.0]}, "highest_power_factor_over_relaxation_time_1e10_W_per_m_K2_s": {"300 K": 5.4, "600 K": 8.7, "900 K": 8.6}, "doping_at_that_power_factor_per_cm3": {"300 K": 4e+20, "600 K": 5e+20, "900 K": 6e+20}, "seebeck_coefficient_at_that_power_factor_microvolt_per_K": {"300 K": -144, "600 K": -182, "900 K": -194}, "gap_of_these_bands_eV": 4.51}, "ground_state": {"method": "r²SCAN+rVV10", "program": "dft", "energy_above_hull_meV_per_atom": 271, "magnetic_order": "none"}, "notes_on_the_results": {"notes": ["The bands are r²SCAN's, corrected by a fit to HSE06's own levels at 37 k-points. Near the edges the fit misses a point that is left out of it by about 2 meV, on average.", "The bands have a gap of 4.51 eV, against a gap of 3.71 eV in r²SCAN with spin–orbit coupling.", "The sums count the calculated bands' states within 1.2 eV of the band edges, with BoltzTraP2's limit on the Fermi function's argument (fd._FD_XMAX) set to 60. For the second set, our script finds the mean squared velocity at each energy in bins of 0.005 meV, on up to eight randomly shifted k-meshes.", "BoltzTraP2 interpolated the bands from 724 k-points that symmetry leaves distinct, and misses further points near the edges by about 1 meV. The crystal's lattice planes lie up to 14.5 Å apart, so each k-point near a band edge was put on a line of 16 across the zone, at right angles to those planes. As a check, the sums were repeated with lines of half as many, and with a Fourier series that is smoother from one line to the next, each time with other random shifts. That changes the given tables of Seebeck coefficients and conductivities by 3% or less, with a coefficient's size taken as at least 86 μV/K and at most 500. The values along an axis are null wherever it conducts under 2% as well as the best, since the fit's errors of a few meV can exceed the bands' own dispersion along it.", "The values without an axis are for grains of all orientations side by side. In so low a symmetry the axes are the conductivity's principal ones, which are found anew at each doping and temperature. It can conduct under 5% as well along the third as it does at best, so the coefficient there is of little use."]}, "run_times": {"this_property": ["r²SCAN single point, 2 runs (38 atoms): 12 s (24 k-points) and 16 s (96 k-points) on 16 vCPUs (AMD EPYC).", "r²SCAN single point with band energies, 2 runs (38 atoms, 24 k-points): 14 s (bands at 52 k-points) and 19 s (bands at 102 k-points) on 16 vCPUs (AMD EPYC).", "r²SCAN+SOC single point with band energies, 4 runs (38 atoms, 24 k-points): from 24 s (bands at 7 k-points) to 84 s (bands at 50 k-points) on 16 vCPUs (Intel Xeon), summing to 4.0 min.", "Gaussian-process model of a hybrid's correction to the bands, 3 runs: 1 to 2 s each on 4 vCPUs (AMD EPYC), summing to 4 s.", "HSE06+SOC single point with band energies, 3 runs (38 atoms, 12 k-points, light settings): from 2.4 min to 3.0 min (both of those: bands at 9 k-points) on 32 vCPUs (Intel Xeon), summing to 7.9 min.", "r²SCAN+SOC single point with band energies, 7 runs (38 atoms, 24 k-points): from 66 s to 3.2 min (both of those: bands at 88 k-points) on 16 vCPUs (Intel Xeon), summing to 15 min.", "BoltzTraP2, band interpolation and Boltzmann transport, 3 runs (38 atoms, 11 bands): from 10 s (364 irreducible k-points) to 33 s (724 irreducible k-points) on 4 vCPUs (AMD EPYC), summing to 74 s.", "Together these used 9.7 vCPU-hours."]}}